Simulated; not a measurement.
{"formula": "TiGeO4", "space_group": "Cmmm", "property": "Seebeck coefficient against doping and temperature", "of": {"carriers": "electrons"}, "method": {"name": "Boltzmann equation at a constant relaxation time, on HSE06's bands with spin–orbit coupling, as our own script fitted them to its levels and r²SCAN's", "program": "The DFT code and BoltzTraP2 26.3.1"}, "notes": ["BoltzTraP2 interpolated the bands from 177 k-points that symmetry leaves distinct, and misses further points near the edges by about 1 meV.", "Each mass is that of one parabolic band with as many electrons and the same conductivity or Seebeck coefficient.", "The values without an axis are for grains of all orientations side by side.", "While one sign of carrier conducts, the coefficient depends on how the relaxation time changes with energy, and not on its length. The second set of values has scattering in proportion to the density of states, which in doped crystals missed measurements by more, nearly always falling short, and sometimes had the wrong sign.", "Doping only moves the Fermi level in the static crystal's bands, which is crude at 10²¹ per cm³. Phonon drag and polarons are left out, and whether the crystal can be so doped or so heated isn't calculated.", "The remaining notes are on the crystal's structure and ground state.", "The gap in r²SCAN is typically 20 to 30% too narrow, by our tests."], "caution": "Some of these results are doubtful; see the notes after them.", "values": {"net_doping_per_cm3": [1e+18, 1e+19, 1e+20, 1e+21], "seebeck_coefficient_microvolt_per_K": {"300 K": [-439, -246, -90, -30], "600 K": [-535, -339, -160, -63], "900 K": [-598, -401, -215, -93]}, "seebeck_coefficient_with_scattering_by_density_of_states_microvolt_per_K": {"300 K": [-384, -196, -53, 5], "600 K": [-475, -279, -104, 2], "900 K": [-528, -330, -144, -11]}, "seebeck_coefficient_by_axis_microvolt_per_K": {"a": {"300 K": [-440, -247, -91, -29], "600 K": [-536, -340, -160, -59], "900 K": [-597, -400, -213, -83]}, "b": {"300 K": [-432, -239, -81, -8], "600 K": [-519, -322, -141, -18], "900 K": [-569, -372, -182, -32]}, "c": {"300 K": [-442, -250, -94, -35], "600 K": [-542, -346, -167, -73], "900 K": [-609, -412, -227, -108]}}, "conductivity_over_relaxation_time_1e18_per_ohm_m_s": {"300 K": [0.043, 0.43, 4.0, 27], "600 K": [0.04, 0.39, 3.7, 27], "900 K": [0.036, 0.36, 3.4, 25]}, "conductivity_over_relaxation_time_by_axis_1e18_per_ohm_m_s": {"a": {"300 K": [0.038, 0.38, 3.5, 24], "600 K": [0.035, 0.35, 3.3, 23], "900 K": [0.032, 0.32, 3.0, 22]}, "b": {"300 K": [0.029, 0.29, 2.4, 9.7], "600 K": [0.025, 0.24, 2.1, 9.1], "900 K": [0.02, 0.2, 1.8, 8.1]}, "c": {"300 K": [0.062, 0.62, 5.9, 48], "600 K": [0.059, 0.59, 5.7, 47], "900 K": [0.056, 0.56, 5.4, 46]}}, "fermi_level_above_the_conduction_band_bottom_eV": {"300 K": [-0.07, 0.0, 0.11, 0.41], "600 K": [-0.19, -0.07, 0.08, 0.39], "900 K": [-0.34, -0.16, 0.04, 0.36]}, "conductivity_mass_in_electron_masses": {"300 K": [0.66, 0.66, 0.71, 1.0], "600 K": [0.71, 0.72, 0.76, 1.1], "900 K": [0.78, 0.79, 0.82, 1.1]}, "seebeck_mass_in_electron_masses": {"300 K": [0.66, 0.66, 0.69, 1.0], "600 K": [0.69, 0.69, 0.72, 1.1], "900 K": [0.75, 0.75, 0.79, 1.1]}, "highest_power_factor_over_relaxation_time_1e10_W_per_m_K2_s": {"300 K": 3.4, "600 K": 10, "900 K": 22}, "doping_at_that_power_factor_per_cm3": {"300 K": 5e+19, "600 K": 1e+21, "900 K": 1e+21}, "seebeck_coefficient_at_that_power_factor_microvolt_per_K": {"300 K": -134, "600 K": -63, "900 K": -93}, "with_a_coefficient_of_at_least_100_microvolt_per_K": {"highest_power_factor_over_relaxation_time_1e10_W_per_m_K2_s": {"600 K": 9.8, "900 K": 21}, "doping_at_that_power_factor_per_cm3": {"600 K": 2e+20, "900 K": 8e+20}, "seebeck_coefficient_at_that_power_factor_microvolt_per_K": {"600 K": -124, "900 K": -100}}, "gap_of_these_bands_eV": 2.9}, "structure": {"cell": {"a": 6.384, "b": 6.42, "c": 2.894}, "sites": [["Ti", "2a", 0, 0, 0], ["Ge", "2c", 0.5, 0, 0.5], ["O", "4h", 0.2002, 0, 0.5], ["O", "4i", 0, 0.3098, 0]], "relaxed_in": "r²SCAN", "starting_structure": "a calculated one, made by putting other elements into a structure from the Materials Project or the Crystallography Open Database and relaxing it with the learned potential PET-OMat"}, "ground_state": {"method": "r²SCAN", "program": "dft", "energy_above_hull_meV_per_atom": 15, "magnetic_order": "none"}, "notes_on_the_results": {"notes": ["The bands are r²SCAN's, corrected by a fit to HSE06's own levels at 72 k-points. Near the edges the fit misses a point that is left out of it by about 3 meV, on average.", "The bands have a gap of 2.90 eV, against a gap of 1.71 eV in r²SCAN with spin–orbit coupling.", "Within 0.3 eV of their bottom, the conduction bands have minima at Γ (one valley).", "The highest power factor is sought among the dopings of 10¹⁷ to 10²¹ per cm³ that give the coefficient the carriers' own sign, and leave the Fermi level within 0.5 eV of the gap. At 600 and 900 K it is still rising at one of those limits. At 600 and 900 K its coefficient is under 100 μV/K in size, so the carriers' own conduction of heat would leave a poor thermoelectric."], "on_the_method": {"known_error": "In our only tests with gaps over 1 eV in r²SCAN, on three oxides and TiCoSb, whose gaps reach 2.2 eV, it fell short of all 14 measured coefficients, typically by a third."}}, "run_times": {"this_property": ["r²SCAN+SOC single point with band energies (6 atoms, 144 k-points, bands at 105 k-points): 7 s on 16 vCPUs (AMD EPYC).", "r²SCAN+SOC single point with band energies, 3 runs (6 atoms, 144 k-points): from 8 s (bands at 31 k-points) to 13 s (bands at 69 k-points) on 4 vCPUs (AMD EPYC), summing to 31 s.", "Gaussian-process model of a hybrid's correction to the bands, 3 runs: 1 s each on 4 vCPUs (AMD EPYC), summing to 3 s.", "HSE06+SOC single point with band energies, 2 runs (6 atoms, 105 k-points, light settings): 37 s (bands at 28 k-points) and 45 s (bands at 20 k-points) on 16 vCPUs (AMD EPYC).", "BoltzTraP2, band interpolation and Boltzmann transport (6 atoms, 5 bands, 177 irreducible k-points): 6 s on 4 vCPUs (AMD EPYC).", "BoltzTraP2, band interpolation and search for valleys (6 atoms, 5 bands, 177 irreducible k-points): 3 s on 4 vCPUs (AMD EPYC).", "Together these used 27 vCPU-minutes."]}}